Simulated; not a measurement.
{"formula": "BaSrSb", "space_group": "P4/nmm", "property": "altermagnetism and spin splitting", "method": {"name": "r²SCAN+rVV10", "program": "dft", "known_error": "Its classing of a given order agreed with a second analysis for all 137 antiferromagnets in our tests, so it is as sure as the calculated order and structure."}, "notes": ["The values leave out spin–orbit coupling."], "caution": "The crystal's structure or ground state is in some doubt; see the notes after the results.", "structure": {"origin_choice": 2, "cell": {"a": 5.062, "c": 9.386}, "sites": [["Ba", "2c", 0.25, 0.25, 0.356], ["Sr", "2a", 0.75, 0.25, 0], ["Sb", "2c", 0.25, 0.25, 0.7424]], "relaxed_in": "r²SCAN+rVV10", "starting_structure": "a calculated one from the Alexandria database"}, "values": {"is_altermagnet": false, "largest_spin_moment_within_a_sphere_μB": 0.21}, "ground_state": {"method": "r²SCAN+rVV10", "program": "dft", "energy_above_hull_meV_per_atom": 51, "magnetic_order": "antiferromagnetic", "kind_of_order_is_decided_in_this_method": false}, "notes_on_the_results": {"notes": ["In the calculated order, spins are parallel out to 8.00 Å, and opposed in all of the Sr–Sr pairs at 9.39 Å and in all at 10.05 Å. The real crystal's pattern can be another.", "It isn't an altermagnet, since a translation takes one spin's atoms to the other's, which makes the two spins' bands the same at every k-point. None of the orders that were searched is one.", "The remaining notes are on the crystal's structure and ground state.", "The crystal lies 51 meV per atom above another structure of this formula, one from our own calculations in space group I4/mmm.", "The magnetic order is undecided, since the lowest states are too close to rank with confidence. DFT often gives a metal weak moments that the real one lacks, so this one's may not be real.", "The ground state's bands, in r²SCAN+rVV10, touch or overlap only slightly, and that functional can close a real gap."]}}